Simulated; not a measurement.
{"material": "amorphous Zn₆₉In₃₁ oxide", "nominal_atomic_percent": {"In": 14.39, "O": 53.6, "Zn": 32.02}, "how_its_cells_were_made": "The learned potential PET-MAD-S 1.6 cooled 6 melts of about 98 atoms (starting temperature 2800 to 2900 K) at 61 to 65 K/ps, with its pressure corrected to DFT's, to 45% of their starting temperature, and then to 300 K in a few ps. VASP, in r²SCAN+rVV10 without spin, then relaxed each glass's atoms and volume at 0 K. Springs kept the hot anions from pairing. So fast a quench leaves more disorder than a real glass has, and the composition may really crystallise or unmix.", "cell": "Number 2 of 6. One cell's values scatter about the glass's.", "atoms_in_the_cell": {"In": 14, "O": 52, "Zn": 31}, "structure": {"method": "A learned potential's quench, last relaxed in r²SCAN+rVV10 by our DFT code.", "cubic_cell_side_angstrom": 10.642, "positions_angstrom": {"In": [[2.55, 3.67, 0.49], [8.09, 5.06, 8.21], [2.43, 1.17, 2.58], [0.11, 1.22, 5.03], [1.38, 0.7, 10.15], [5.12, 1.3, 0.95], [2.29, 4.42, 4.56], [7.36, 5.69, 5.04], [3.26, 8.94, 1.42], [10.37, 3.49, 2.46], [6.55, 4.96, 1.32], [3.59, 6.5, 10.0], [5.33, 2.92, 3.52], [8.39, 9.11, 4.34]], "O": [[4.63, 1.55, 6.77], [3.22, 0.28, 0.78], [10.29, 9.91, 4.49], [8.48, 7.04, 3.98], [2.93, 5.96, 3.37], [9.42, 2.05, 3.56], [0.03, 0.42, 8.4], [2.79, 10.26, 8.82], [5.67, 6.79, 5.61], [8.76, 4.55, 1.53], [0.93, 4.78, 1.29], [1.84, 0.07, 5.87], [10.59, 7.45, 2.37], [4.21, 0.88, 3.76], [9.19, 5.79, 6.53], [6.6, 2.62, 1.8], [0.98, 7.44, 5.48], [7.07, 4.36, 9.93], [0.18, 4.73, 4.18], [4.13, 3.63, 5.03], [9.95, 2.58, 6.41], [3.63, 7.27, 8.01], [1.92, 9.72, 2.92], [9.67, 3.9, 9.04], [8.69, 10.05, 2.35], [5.44, 1.69, 9.59], [3.79, 2.76, 1.91], [0.74, 8.1, 8.11], [1.74, 2.33, 4.25], [9.61, 6.76, 10.1], [8.05, 9.47, 9.57], [1.73, 4.86, 6.59], [7.88, 1.05, 7.33], [4.52, 4.87, 0.32], [7.23, 6.99, 0.96], [2.51, 2.42, 9.32], [6.79, 1.74, 4.57], [5.8, 9.79, 7.81], [1.02, 2.07, 1.2], [4.7, 8.27, 10.53], [4.72, 8.23, 2.78], [8.52, 1.45, 10.15], [6.85, 6.78, 8.18], [8.6, 8.76, 6.55], [7.11, 4.08, 6.45], [6.5, 9.56, 5.02], [6.13, 10.39, 1.8], [4.47, 4.43, 7.98], [0.2, 9.81, 0.38], [2.07, 7.51, 0.47], [6.08, 5.06, 3.38], [2.01, 5.15, 9.53]], "Zn": [[5.1, 6.17, 7.35], [3.88, 1.17, 8.49], [1.48, 9.12, 4.73], [0.41, 8.12, 10.06], [9.04, 10.05, 7.92], [0.13, 5.18, 10.06], [4.7, 6.58, 3.83], [8.46, 3.21, 0.09], [10.48, 4.4, 6.16], [1.61, 6.45, 2.07], [6.2, 0.45, 6.23], [1.39, 9.87, 7.54], [10.03, 7.53, 6.82], [10.63, 9.46, 2.35], [10.41, 6.63, 4.15], [6.16, 8.52, 1.3], [5.34, 3.66, 9.52], [6.92, 0.47, 9.02], [7.79, 1.19, 2.82], [2.51, 3.93, 8.07], [7.72, 7.59, 9.74], [9.11, 6.58, 1.46], [9.54, 2.03, 8.36], [6.64, 8.34, 6.77], [4.33, 9.05, 8.74], [5.28, 3.37, 6.56], [3.27, 1.36, 5.42], [1.97, 6.81, 7.11], [8.09, 2.42, 5.8], [8.91, 10.41, 0.42], [5.28, 9.95, 3.6]]}}, "density": {"method": "The volume that VASP's r²SCAN+rVV10 gave after the learned potential's quench.", "known_error": "It was 4% from the measured density (root mean square) in 45 oxide glasses and dense films.", "g_per_cm3": 6.15}, "thermal_conductivity": {"method": "Calculated by the harmonic theory of Allen and Feldman, in r²SCAN+rVV10 without spin, by our plane-wave PAW DFT code. That relaxed the cell's atoms again at its volume, to 0.003 eV/Å, and found its force constants by perturbation theory, at 500 eV and Γ. They were interpolated to 4×4×4 wavevectors, with the long-ranged forces of the Born charges. A mode's diffusivity sums its couplings to the others by the heat flux, and we gave that sum's delta function a Gaussian's standard deviation of 0.96 meV, which is four spacings of the lower half of the modes. The modes have Bose–Einstein statistics, and the structure is frozen at every temperature. Anharmonicity, the long free paths of sound waves, any electrons' heat and a film's interfaces are left out.", "known_error": "It usually reads low, and it failed its check on films. For about 55 bulk oxide glasses at room temperature, it gave a median 0.8 of the measured value, and 0.65 to 1.1 for eight in ten. About a quarter of those were measured as diffusivities, which we multiplied by our own heat capacities. For 19 oxide and nitride films the median was 0.8 too, but that range was 0.5 to 1.6, and it predicted the changes between one laboratory's films no better than assuming none. In–Zn and In–Ga–Zn oxides read 0.45 to 0.75, and no oxide of Hf or Zr could be checked. Other temperatures are nearly unchecked, and the cold values can be much lower still, as Si₃N₄'s was at 100 K.", "at_300_k_w_per_m_k": 0.826, "along_x_y_and_z_at_300_k_w_per_m_k": [0.813, 0.848, 0.818], "by_temperature_w_per_m_k": {"100 K": 0.489, "150 K": 0.629, "200 K": 0.722, "250 K": 0.784, "300 K": 0.826, "400 K": 0.876, "500 K": 0.902, "600 K": 0.918}}, "dielectric_response": {"method": "Perturbation theory in r²SCAN+rVV10 by our DFT code, on a shifted 2×2×2 mesh, with the ions' part from the harmonic modes at Γ. One soft mode can dominate that part in a cell.", "known_error": "These weren't themselves checked against measurements. In 356 oxide cells both constants were a median 2% above those of a method in VASP, whose static constant erred by about 25% against measured oxides. That one was 1.6 to 1.8 times too high for five of nine films with much La or Zr, and only 0.4 to 0.6 of the four highest measured constants, those of Nb₂O₅, SrTa₂O₆, LaLuO₃ and a bismuth borate.", "electronic_dielectric_constant": 4.53, "static_dielectric_constant": 12.6, "mean_born_charges_e": {"In": 3.15, "O": -2.12, "Zn": 2.12}}, "run_times": ["r²SCAN+rVV10 relaxation, perturbation theory with a field and Allen–Feldman sums in our DFT code (97 atoms): 516 s on 16 vCPUs (AMD EPYC)."]}